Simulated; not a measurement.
{"formula": "Ag2ZnBr4", "space_group": "I-42m", "property": "Bader charges", "method": {"name": "r²SCAN+rVV10, with Bader's analysis of the density", "program": "our DFT code", "known_error": "In our tests on over 100 crystals, our DFT code's and VASP's mean charges of an element differed by 0.01 e in the median, and by about 0.3 e at most, in perchlorates, where our DFT code's match a calculation with all the electrons."}, "notes": ["A Bader charge is not an oxidation state: in a salt it's usually smaller, and in an alloy it also counts how the atoms share the space.", "Our own script averages the atoms' charges, and gives any maximum of the density on a bond between two like atoms of a non-metal or metalloid to those atoms.", "The remaining notes are on the crystal's structure and ground state.", "r²SCAN+rVV10 puts Cu's and Ag's filled d levels too high, so such a compound's gap is typically 1 to 2 eV too narrow, and can close."], "values": {"mean_charges_e": {"Ag": 0.48, "Zn": 1.02, "Br": -0.5}, "mean_basin_volumes_Å3": {"Ag": 24.5, "Zn": 13.8, "Br": 35.2}}, "structure": {"cell": {"a": 5.915, "c": 11.648}, "sites": [["Ag", "4d", 0, 0.5, 0.25], ["Zn", "2a", 0, 0, 0], ["Br", "8i", 0.2481, 0.2481, 0.1064]], "relaxed_in": "r²SCAN+rVV10", "starting_structure": "a calculated one, made by putting other elements into a structure from the Materials Project or the Crystallography Open Database and relaxing it with the learned potential PET-OMat"}, "ground_state": {"method": "r²SCAN+rVV10", "program": "our DFT code", "energy_above_hull_meV_per_atom": 43, "magnetic_order": "none"}, "notes_on_the_results": {"notes": ["The remaining notes are on the crystal's structure and ground state.", "Another structure of this formula, one built by analogy with a form of Ag₂ZnI₄, in space group Pmn2_1, lies 9 meV per atom below the crystal."]}, "run_times": {"this_property": ["Our DFT code, r²SCAN+rVV10 single point with Bader charges (7 atoms, 200 k-points): 23 s on 4 vCPUs (AMD EPYC)."]}}